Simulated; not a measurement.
{"title": "Selective deposition: H₂ [hydrogen] on what Ru(dmpd)₂ [bis(2,4-dimethylpentadienyl)ruthenium] leaves on amorphous WO₃ with 4.1 OH per nm² (a model of tungsten's native oxide)", "notation": "A star marks what is bound to the surface. dmpd is 2,4-dimethylpentadienyl. Where an atom is called the face's, it may be the fragment's.", "series": [{"series": "Selective deposition: H₂ [hydrogen] on what Ru(dmpd)₂ [bis(2,4-dimethylpentadienyl)ruthenium] leaves on each surface", "what_changes": "the surface"}, {"series": "Selective deposition: H₂ [hydrogen] on what each precursor leaves on amorphous WO₃ with 4.1 OH per nm² (a model of tungsten's native oxide)", "what_changes": "the precursor"}, {"series": "Selective deposition: each co-reactant on what Ru(dmpd)₂ [bis(2,4-dimethylpentadienyl)ruthenium] leaves on amorphous WO₃ with 4.1 OH per nm² (a model of tungsten's native oxide)", "what_changes": "the co-reactant"}], "method": {"slab": "The slab is a free film of fixed area, which a learned potential quenched from the melt, gave three split water molecules on top, and annealed. r²SCAN+rVV10 then relaxed it, and found no lower form in three anneals of 2 ps from 700 K. Its lower part is held, and its back is bare. It carries the product of the fastest first reaction that was found, O–H* + Ru(dmpd)₂ → O–Ru(dmpd)* + Hdmpd. For this record DFT relaxed all but the 41 held atoms of the slab's 123 (RuW₂₄C₇H₁₆O₇₅), in a periodic cell of 13.00 by 13.00 Å at 120° (1.46 nm²) that is 30 Å high.", "dft": "Plane-wave PAW DFT, with a cutoff of 540 eV (around which the plane waves fade out), the Γ point alone, Gaussian smearing of 0.01 eV and a dipole correction. Each gas is one molecule in a box, at the same cutoff. Structures were converged on r²SCAN+rVV10's own forces, to 0.03 eV/Å unless a doubt says otherwise, by our optimiser, in which a learned potential only chooses the next point. Each energy is then a single point with a search for lower electronic states, magnetic ones included. The values in HSE06-D3(BJ), optB88-vdW and rev-vdW-DF2 are such single points on r²SCAN+rVV10's structures, and not those methods' own minima or saddles. The values on a finer k-mesh are single points on the same structures. ωB97M-V was run only where r²SCAN+rVV10 gives the slab a gap of over 1.2 eV in all the states concerned.", "search_for_poses": "The bound state is the lowest unreacted one that the searches for reactions met, so only places near the reacting sites were tried.", "search_for_reactions": "The sorts of reaction were chosen by rule, from the molecule's groups and the face's sites. Each was searched with the potential PET-MAD (PET-MAD-S 1.6, learned from r²SCAN without spin), with D3(BJ) added, from many docked starts at a few sites of each kind, by climbing from half-made bonds and by driving them. A second search with a learned potential proposed further paths. DFT followed the likeliest paths of the likeliest sorts, going by their tops and by how firmly their products are held. A product is its own path's, and a lower one may lie at another site. A saddle has a negative curvature in DFT, and was followed down on both sides. No barrier was searched for between the gas, the bound state and a path's own start. A lower path, or another reaction altogether, may exist.", "warnings": "The optimiser's points go through the program's interface for dynamics, which can warn of a trajectory's energy whenever the search jumps to an unrelated structure. A real change of electronic state at a given structure shows against its single point, and is then listed as a doubt.", "states": "All of these are r²SCAN+rVV10's, unless a key names another method. An atom's number is its place in the cell, and a bonded neighbour is any atom within about 1.3 times the sum of the covalent radii, which at a saddle can be a mere contact. Energies count from the surface before the step, with any arriving gas far away. An imaginary wavenumber is from DFT's curvature along a direction that the optimiser's model gave, so its size is a lower limit. Atoms' moments are Hirshfeld's. A slab's gap and edges are those of the whole thin slab at its k-points, surface states and underside included, so they aren't the material's own. Where a molecule has no bound empty level, its LUMO is a state of its box. The dipole is the whole cell's, and is positive where its positive end is on top. Lists of vibrations hold the other atoms still, and so can give a smaller imaginary one. Positions are those of the molecule and the atoms that hold it, with the vacuum along +z."}, "known_errors": ["This method's transition states missed our check against measurements: r²SCAN+rVV10 put 18 of 19, mostly of small molecules on silicon and metals, lower against the gas than experiments do, and was off by 0.38 eV on average (76% of their mean size, or 3.7 decades in a rate at 250 °C), and rev-vdW-DF2 by 0.30 eV (59%). A second check judged r²SCAN+rVV10's mean errors by pass marks that we fixed beforehand. Its measurements are mostly of small molecules, and its desorptions mostly of weakly bound ones, near 200 K. The 55 free-energy barriers to desorption from metals were 22% off, mostly too high, which passes, but is no better than guessing one value for all (rev-vdW-DF2 was 30% off, mostly too low, and misses). Without Au and Ag r²SCAN+rVV10's error is 32%, which would miss. The 31 on bare oxides and graphite were 18% off, which passes (rev-vdW-DF2 was 29% off, and misses). The 20 prefactors of desorption were 1.5 decades off, mostly too high, which only just passes, but is no better than guessing one value for all. The 16 free-energy barriers to a first reaction on metals were 26% off, mostly too low, which misses (rev-vdW-DF2 was 26% off, mostly too low, and misses). The 14 free-energy barriers to a layer's decomposition on metals were 51% off, mostly too high, which misses, and is no better than guessing one value for all (rev-vdW-DF2 was 50% off, and misses). The worst was four times too high, in a perfect layer that left its fragments no free site, and 3 more layers gave no value. The 10 chances that a precursor reacts at a collision were 4.2 decades off, too high in 8, which misses, and is no better than guessing one value for all (rev-vdW-DF2 was 4.0 decades off, too high in 8, and misses). About half of those references are our estimates from the dose that saturates a face, whereas the calculation is for its best site. The 12 chances that H₂ or CH₄ reacts at a collision with a metal were 1.6 decades off, too high in 12, which passes (rev-vdW-DF2 was 1.0 decades off, too high in 10, and passes). The 43 full layers' densities were 27% off, which misses. On metals the outcome was right for 42 of 43 molecules that react on heating, and 18 of 27 that leave whole, which misses. Another 5 of its slowest cases hadn't ended. No rate was checked for a precursor of Mo, Ru or Hf, on a native oxide, or for any precursor on a layer.", "In r²SCAN+rVV10, 39 bound states moved by 0.02 eV on average (1% of the binding), and by 0.2 eV at most. The tops of 34 fastest reactions moved by 0.11 eV (11% of the barrier): four were lower by 0.1 to 0.5 eV, and three were higher, the worst by 0.8 and 1.2 eV. Once a slower reaction's top fell by 0.5 eV, which made it the fastest. Both searches share their potentials and their rules for sites, so they can miss the same path.", "Outside the rates, energies are electronic ones, extrapolated to no smearing, with no zero-point, thermal or entropy terms and no spin–orbit coupling. They hold for this slab and coverage, and the slab's size wasn't varied for this case.", "The face is one ideal slab, without steps, defects or impurities other than any that its description names, and it carries one such molecule in each cell.", "These are calculated steps on ideal slabs, and no forecast of whether or where a film grows, even where the methods agree. A rule that we built on such steps called 22 of 50 published cases of selective deposition rightly (44%), where always saying “no selectivity” gets 25."], "doubts": ["This is one patch of 1.5 nm² of one glass, whose sites differ from each other and from other patches'. All of its W is W(VI), where a real native oxide has lower oxides and the metal beneath it, which can take or give electrons.", "The fragment is taken as given. By r²SCAN+rVV10 at 250 °C and 10 Pa it forms at 10^4.1 s⁻¹ for each site. That first reaction has doubts of its own.", "Some of these results are doubtful; see the notes after them."], "binding": {"value": {"quantity": "adsorption energy, which is negative where it binds. With its sign turned it's the barrier to desorption, if none lies in the way of adsorption", "eV": {"r²SCAN+rVV10": -0.55, "HSE06-D3(BJ)": -0.59, "optB88-vdW": -0.41, "rev-vdW-DF2": -0.45, "r²SCAN+rVV10 on a finer k-mesh": -0.55}, "agreement": "The slab's 4 methods with dispersion agree on the sign, and span 0.18 eV, or 33% of r²SCAN+rVV10's value."}, "held_by": "2 bonds between its H and the face's Ru", "shortest_distances_Å": {"its H to the face's Ru": 1.72}, "its_most_stretched_bond": "H–H, by 15%", "states": {"the surface alone": {"bonded_neighbours_Å": {"Ru105": "O56 2.04, O100 2.13, C112 2.09, C109 2.11, C107 2.11, C110 2.11, C106 2.14"}, "bader_charges_e": {"Ru105": 0.95}, "gap_eV": {"r²SCAN+rVV10": 0.72, "HSE06-D3(BJ)": 1.5}, "band_edges_from_the_vacuum_eV": {"r²SCAN+rVV10": {"highest_filled": -5.12, "lowest_empty": -4.4}, "HSE06-D3(BJ)": {"highest_filled": -5.78, "lowest_empty": -4.28}}, "dipole_e_Å": 1.15}, "the free molecule": {"bonded_neighbours_Å": {"H124": "H125 0.74", "H125": "H124 0.74"}, "bader_charges_e": {"H124": 0.0, "H125": 0.0}, "homo_lumo_gap_eV": {"r²SCAN+rVV10": 10.91, "HSE06-D3(BJ)": 11.49}}, "the bound molecule": {"bonded_neighbours_Å": {"Ru105": "H125 1.72, H124 1.80, O56 2.10, O100 2.22, C112 2.12, C110 2.13, C107 2.13, C106 2.14, C109 2.17", "H124": "H125 0.85, Ru105 1.80", "H125": "H124 0.85, Ru105 1.72"}, "bader_charges_e": {"Ru105": 0.96, "H124": -0.02, "H125": 0.04, "sum over the atoms from the gas": 0.03}, "gap_eV": {"r²SCAN+rVV10": 0.99, "HSE06-D3(BJ)": 1.89}, "dipole_e_Å": 1.18}}, "vibrations": {"method": "r²SCAN+rVV10, harmonic, with imaginary wavenumbers written as negative", "moving_atoms": "H2", "zero_point_energy_less_the_reactants_eV": 0.17, "wavenumbers_per_cm": [2986, 1674, 1003, 586, 531, 434]}, "positions_Å": "Ru105 8.83 5.09 17.97; H124 9.08 6.25 16.63; H125 9.14 6.67 17.36"}, "notes_on_the_binding": ["HSE06-D3(BJ)'s values are less sure, since the program warned of the surface alone and the bound molecule (dispersion reference change)."], "reactions": [{"sort": "transfer of its hydrogen to the fragment's dmpd", "equation": "Ru(dmpd)* + H₂ → RuH* + Hdmpd", "reacting_bonds": {"where_the_path's_search_began": "at the grafted Ru, with the molecule's hydrogen going straight to the dmpd", "bonds_to_form": ["H125–C106", "Ru105–H124"], "bonds_to_break": ["H124–H125"], "bonds_free_to_break_or_stay": ["Ru105–C106", "Ru105–C107", "Ru105–C109", "Ru105–C110", "Ru105–C112"]}, "outcome": "One saddle was found on the path. The product has a lower form, which DFT reached by first holding it as a triplet, and the way to it wasn't calculated.", "doubts": ["Some of these results are doubtful; see the notes after them."], "values": [{"quantity": "barrier, from the bound molecule to the highest saddle", "eV": {"r²SCAN+rVV10": 0.36, "HSE06-D3(BJ)": 0.4, "optB88-vdW": 0.36, "rev-vdW-DF2": 0.33, "r²SCAN+rVV10 on a finer k-mesh": 0.36}, "agreement": "The slab's 4 methods with dispersion span 0.07 eV, or 19% of r²SCAN+rVV10's value."}, {"quantity": "energy of the highest saddle, from the reactants apart", "eV": {"r²SCAN+rVV10": -0.2, "HSE06-D3(BJ)": -0.19, "optB88-vdW": -0.06, "rev-vdW-DF2": -0.12, "r²SCAN+rVV10 on a finer k-mesh": -0.2}, "agreement": "The slab's 4 methods with dispersion agree on the sign, and span 0.14 eV, or 70% of r²SCAN+rVV10's value."}, {"quantity": "reaction energy with all the products on the surface, from the reactants apart", "eV": {"r²SCAN+rVV10": -0.38, "HSE06-D3(BJ)": -0.4, "optB88-vdW": -0.24, "rev-vdW-DF2": -0.29, "r²SCAN+rVV10 on a finer k-mesh": -0.38}, "agreement": "The slab's 4 methods with dispersion agree on the sign, and span 0.16 eV, or 42% of r²SCAN+rVV10's value."}, {"quantity": "reaction energy with the by-product in the gas, from the reactants apart", "eV": {"r²SCAN+rVV10": 3.47, "HSE06-D3(BJ)": 3.21, "optB88-vdW": 3.39, "rev-vdW-DF2": 3.38, "r²SCAN+rVV10 on a finer k-mesh": 3.47}, "agreement": "The slab's 4 methods with dispersion agree on the sign, and span 0.26 eV, or 7% of r²SCAN+rVV10's value."}, {"quantity": "the same, with the product in its settled form", "eV": {"r²SCAN+rVV10": 2.63, "HSE06-D3(BJ)": 2.57, "optB88-vdW": 2.87, "rev-vdW-DF2": 2.85, "r²SCAN+rVV10 on a finer k-mesh": 2.64}, "agreement": "The slab's 4 methods with dispersion agree on the sign, and span 0.30 eV, or 11% of r²SCAN+rVV10's value."}, {"quantity": "desorption energy of the by-product, which includes the surface's relaxation afterwards, with no barrier searched for", "eV": {"r²SCAN+rVV10": 3.85, "HSE06-D3(BJ)": 3.61, "optB88-vdW": 3.63, "rev-vdW-DF2": 3.68, "r²SCAN+rVV10 on a finer k-mesh": 3.85}, "agreement": "The slab's 4 methods with dispersion agree on the sign, and span 0.24 eV, or 6% of r²SCAN+rVV10's value."}], "notes": ["HSE06-D3(BJ)'s values are less sure, since the program warned of the surface before the step, the path's start, the saddle, the path's end, the surface after the step and the settled product (dispersion reference change)."], "states": [{"state": "the path's start", "is": "a minimum", "energy_eV": -0.55, "lengths_Å": {"H125–C106": 2.5, "Ru105–H124": 1.8, "H124–H125": 0.85, "Ru105–C106": 2.14, "Ru105–C107": 2.13, "Ru105–C109": 2.17, "Ru105–C110": 2.13, "Ru105–C112": 2.12}, "bonded_neighbours_Å": {"Ru105": "H125 1.72, H124 1.80, O56 2.10, O100 2.22, C112 2.12, C110 2.13, C107 2.13, C106 2.14, C109 2.17", "C106": "H113 1.08, H114 1.09, C107 1.42, Ru105 2.14", "C107": "C106 1.42, C109 1.43, C108 1.50, Ru105 2.13", "C109": "H118 1.09, C110 1.43, C107 1.43, Ru105 2.17", "C110": "C112 1.43, C109 1.43, C111 1.50, Ru105 2.13", "C112": "H122 1.08, H123 1.09, C110 1.43, Ru105 2.12", "H124": "H125 0.85, Ru105 1.80", "H125": "H124 0.85, Ru105 1.72"}, "bader_charges_e": {"Ru105": 0.96, "C106": -0.11, "C107": -0.06, "C109": -0.12, "C110": -0.06, "C112": -0.11, "H124": -0.02, "H125": 0.04, "sum over the atoms from the gas": 0.03}, "gap_eV": {"r²SCAN+rVV10": 0.99, "HSE06-D3(BJ)": 1.89}, "dipole_e_Å": 1.18, "other_bonds_since_the_reactants": "Ru105–H125 formed"}, {"state": "the saddle", "is": "a saddle", "energy_eV": -0.2, "lengths_Å": {"H125–C106": 1.63, "Ru105–H124": 1.61, "H124–H125": 1.71, "Ru105–C106": 2.16, "Ru105–C107": 2.22, "Ru105–C109": 2.27, "Ru105–C110": 2.14, "Ru105–C112": 2.14}, "angles_deg": {"H124–H125–C106": 142, "Ru105–C106–H125": 47, "H125–H124–Ru105": 57, "C106–Ru105–H124": 113, "C107–Ru105–H124": 151, "C109–Ru105–H124": 161, "C110–Ru105–H124": 124, "C112–Ru105–H124": 91}, "imaginary_wavenumber_per_cm": 593, "bonded_neighbours_Å": {"Ru105": "H125 1.58, H124 1.61, O56 2.06, O100 2.18, C112 2.14, C110 2.14, C106 2.16, C107 2.22, C109 2.27", "C106": "H113 1.09, H114 1.09, C107 1.45, Ru105 2.16", "C107": "C109 1.41, C106 1.45, C108 1.50, Ru105 2.22", "C109": "H118 1.09, C107 1.41, C110 1.44, Ru105 2.27", "C110": "C112 1.42, C109 1.44, C111 1.50, Ru105 2.14", "C112": "H122 1.08, H123 1.08, C110 1.42, Ru105 2.14", "H124": "Ru105 1.61", "H125": "Ru105 1.58"}, "bader_charges_e": {"Ru105": 0.95, "C106": -0.09, "C107": -0.06, "C109": -0.09, "C110": -0.08, "C112": -0.09, "H124": -0.15, "H125": 0.04}, "gap_eV": {"r²SCAN+rVV10": 1.21, "HSE06-D3(BJ)": 2.09}, "dipole_e_Å": 1.33}, {"state": "the path's end", "is": "a minimum", "energy_eV": -0.38, "lengths_Å": {"H125–C106": 1.2, "Ru105–H124": 1.61, "H124–H125": 2.03, "Ru105–C106": 2.28, "Ru105–C107": 2.16, "Ru105–C109": 2.26, "Ru105–C110": 2.14, "Ru105–C112": 2.12}, "bonded_neighbours_Å": {"Ru105": "H124 1.61, H125 1.77, O56 1.98, O100 2.18, C112 2.12, C110 2.14, C107 2.16, C109 2.26, C106 2.28", "C106": "H114 1.09, H113 1.09, H125 1.20, C107 1.49, Ru105 2.28", "C107": "C109 1.41, C106 1.49, C108 1.50, Ru105 2.16", "C109": "H118 1.09, C107 1.41, C110 1.44, Ru105 2.26", "C110": "C112 1.43, C109 1.44, C111 1.50, Ru105 2.14", "C112": "H122 1.08, H123 1.08, C110 1.43, Ru105 2.12", "H124": "Ru105 1.61", "H125": "C106 1.20, Ru105 1.77"}, "bader_charges_e": {"Ru105": 0.99, "C106": -0.06, "C107": -0.08, "C109": -0.08, "C110": -0.07, "C112": -0.1, "H124": -0.17, "H125": 0.03}, "gap_eV": {"r²SCAN+rVV10": 0.9, "HSE06-D3(BJ)": 1.67}, "dipole_e_Å": 1.41, "other_bonds_since_the_reactants": "Ru105–H125 formed"}, {"state": "the surface after the step", "is": "a minimum", "lengths_Å": {"Ru105–H124": 1.55}, "bonded_neighbours_Å": {"Ru105": "H124 1.55, O56 1.87, O100 1.99", "H124": "Ru105 1.55"}, "bader_charges_e": {"Ru105": 0.9, "H124": -0.1}, "gap_eV": {"r²SCAN+rVV10": 0.77, "HSE06-D3(BJ)": 1.47}, "band_edges_from_the_vacuum_eV": {"r²SCAN+rVV10": {"highest_filled": -5.46, "lowest_empty": -4.68}, "HSE06-D3(BJ)": {"highest_filled": -5.97, "lowest_empty": -4.5}}, "dipole_e_Å": 0.92}, {"state": "the leaving gas", "is": "a molecule of C₇H₁₂", "lengths_Å": {"H125–C106": 1.09}, "bonded_neighbours_Å": {"C106": "H125 1.09, H114 1.09, H113 1.10, C107 1.50", "C107": "C109 1.34, C106 1.50, C108 1.50", "C109": "H118 1.09, C107 1.34, C110 1.46", "C110": "C112 1.34, C109 1.46, C111 1.50", "C112": "H122 1.08, H123 1.08, C110 1.34", "H125": "C106 1.09"}, "bader_charges_e": {"C106": 0.03, "C107": -0.01, "C109": -0.04, "C110": -0.01, "C112": -0.05, "H125": 0.02}, "homo_lumo_gap_eV": {"r²SCAN+rVV10": 4.32, "HSE06-D3(BJ)": 5.13}}, {"state": "the settled product", "bonded_neighbours_Å": {"Ru105": "H124 1.58, O56 1.91, O100 1.94", "H124": "Ru105 1.58"}, "bader_charges_e": {"Ru105": 1.01, "H124": -0.12}, "moments_muB": {"cell": 2.0, "Ru105": 1.77, "O56": 0.14}, "gap_eV": {"r²SCAN+rVV10": 1.19, "HSE06-D3(BJ)": 2.22}, "dipole_e_Å": 0.56}], "vibrations_at_its_top": {"method": "r²SCAN+rVV10, harmonic, with imaginary wavenumbers written as negative", "moving_atoms": "C7H13", "zero_point_energy_less_the_reactants_eV": 0.14, "wavenumbers_per_cm": [3198, 3157, 3144, 3133, 3118, 3117, 3089, 3085, 3081, 3018, 3017, 2195, 2020, 1527, 1514, 1490, 1487, 1479, 1470, 1460, 1406, 1396, 1389, 1372, 1294, 1201, 1126, 1096, 1047, 1043, 1038, 1013, 998, 974, 951, 915, 875, 864, 846, 784, 729, 703, 611, 566, 552, 474, 446, 442, 393, 314, 287, 222, 190, 177, 169, 139, 93, 64, 37, -585]}, "positions_Å": {"the saddle": "Ru105 8.83 5.06 17.93; C106 7.53 5.60 19.56; C107 7.83 4.18 19.70; C108 6.71 3.19 19.69; C109 9.17 3.74 19.74; C110 10.32 4.52 19.37; C111 11.56 3.75 19.00; C112 10.31 5.93 19.19; H113 7.96 6.29 20.28; H114 6.49 5.81 19.34; H115 5.98 3.45 18.91; H116 6.18 3.21 20.64; H117 7.06 2.18 19.50; H118 9.32 2.66 19.77; H119 12.12 4.28 18.22; H120 11.34 2.75 18.64; H121 12.20 3.68 19.88; H122 9.83 6.61 19.88; H123 11.21 6.34 18.73; H124 9.02 6.24 16.85; H125 8.15 6.43 18.31", "the surface after the step": "O56 9.80 4.00 16.50; O100 7.07 4.36 16.77; Ru105 8.71 4.83 17.78; H124 8.87 6.25 17.21"}, "notes_on_the_results": {"doubts": ["The single point of the surface after the step has a force of 0.43 eV/Å, where the run that made its structure had 0.03.", "The relaxation of the settled product ran out of steps, with a largest force of 0.04 eV/Å."]}}, {"sort": "scission of its H–H bond across the fragment's bond to the face", "equation": "Ru(dmpd)* + H₂ → RuH(dmpd)* + H*, with that H on an atom that held the fragment", "reacting_bonds": {"where_the_path's_search_began": "with its hydrogen going to an O atom bonded to one Ru and one W", "bonds_to_form": ["H125–O56", "Ru105–H124"], "bonds_to_break": ["H124–H125"], "bonds_free_to_break_or_stay": ["Ru105–O56"]}, "outcome": "One saddle was found on the path. The product has a lower form, which a learned potential found and DFT relaxed, and the way to it wasn't calculated. The reaction energy is that form's.", "doubts": ["Where a top has no imaginary vibration, its softest one is taken as the reaction's.", "Some of these results are doubtful; see the notes after them."], "values": [{"quantity": "barrier, from the bound molecule to the highest saddle", "eV": {"r²SCAN+rVV10": 1.56, "HSE06-D3(BJ)": 1.68, "optB88-vdW": 1.49, "rev-vdW-DF2": 1.47, "r²SCAN+rVV10 on a finer k-mesh": 1.56}, "agreement": "The slab's 4 methods with dispersion span 0.21 eV, or 13% of r²SCAN+rVV10's value."}, {"quantity": "energy of the highest saddle, from the reactants apart", "eV": {"r²SCAN+rVV10": 1.01, "HSE06-D3(BJ)": 1.1, "optB88-vdW": 1.08, "rev-vdW-DF2": 1.02, "r²SCAN+rVV10 on a finer k-mesh": 1.01}, "agreement": "The slab's 4 methods with dispersion agree on the sign, and span 0.09 eV, or 9% of r²SCAN+rVV10's value."}, {"quantity": "reaction energy with all the products on the surface, from the reactants apart", "eV": {"r²SCAN+rVV10": 0.42, "HSE06-D3(BJ)": 0.5, "optB88-vdW": 0.57, "rev-vdW-DF2": 0.56, "r²SCAN+rVV10 on a finer k-mesh": 0.45}, "agreement": "The slab's 4 methods with dispersion agree on the sign, and span 0.15 eV, or 36% of r²SCAN+rVV10's value."}], "notes": ["HSE06-D3(BJ)'s values are less sure, since the program warned of the surface before the step, the path's start, the saddle, the path's end and the settled product (dispersion reference change, gap may close)."], "states": [{"state": "the saddle", "is": "a saddle", "energy_eV": 1.01, "lengths_Å": {"H125–O56": 1.06, "Ru105–H124": 1.68, "H124–H125": 1.5, "Ru105–O56": 2.26}, "angles_deg": {"H124–H125–O56": 148, "Ru105–O56–H125": 59, "H125–H124–Ru105": 75, "O56–Ru105–H124": 75}, "imaginary_wavenumber_per_cm": 133, "bonded_neighbours_Å": {"O56": "H125 1.06, W73 1.87, Ru105 2.26", "Ru105": "H124 1.68, H125 1.95, C106 2.10, C107 2.11, C109 2.14, C110 2.16, C112 2.23, O100 2.16, O56 2.26", "H124": "Ru105 1.68", "H125": "O56 1.06, Ru105 1.95"}, "bader_charges_e": {"O56": -1.13, "Ru105": 0.86, "H124": -0.33, "H125": 0.54, "sum over the atoms from the gas": 0.21}, "gap_eV": {"r²SCAN+rVV10": 0.21, "HSE06-D3(BJ)": 0.69}, "dipole_e_Å": 0.77}, {"state": "the settled product", "bonded_neighbours_Å": {"O56": "H125 0.97, W73 2.01, Ru105 2.15", "Ru105": "H124 1.60, O100 2.12, O56 2.15, C106 2.13, C107 2.14, C109 2.17, C110 2.20, C112 2.27", "H124": "Ru105 1.60", "H125": "O56 0.97"}, "bader_charges_e": {"O56": -1.2, "Ru105": 1.0, "H124": -0.17, "H125": 0.62}, "moments_muB": {"cell": 0.0, "Ru105": 0.62, "W81": -0.19, "C112": 0.17, "W33": -0.12}, "gap_eV": {"r²SCAN+rVV10": 0.18, "HSE06-D3(BJ)": 0.41}, "dipole_e_Å": 1.4}], "notes_on_the_results": {"doubts": ["Its top has no imaginary vibration among the atoms that were moved, so it's very flat, or needs more of the face to move.", "A lower electronic state turned up at the path's end, and was relaxed there. The path itself was followed in a higher one."]}}], "rates": {"about": "Rates are by transition-state theory, from each named method's energies on r²SCAN+rVV10's structures, with a value for each temperature. The spread is the range of the methods' logarithms. rev-vdW-DF2 and optB88-vdW are close kin, so their agreement shows little. Gases are ideal, with their translation, rigid rotation, symmetry number and spin. Calculated vibrations are r²SCAN+rVV10's harmonic ones, of the whole molecule and of the surface's light atoms that it engages. A small imaginary one counts as real, and any under 50 cm⁻¹ is raised to that. Every site is taken to cover 0.2 nm², to match the calculated one, to ignore its neighbours and to trap each molecule that strikes it while it's empty. Desorption follows from that by detailed balance. “At once” marks a constant over kT/h, about 10¹³ s⁻¹, where this theory fails and no spread is given. A reaction's rate is how fast an unreacted site is converted for good, if that were its only reaction. A product can fall back until its by-product leaves, or until a further step uses it up, which is assumed to take a second. Only the time that a site spends unreacted is counted, so a rate can exceed that step's. The rate includes the wait for a molecule, so it can't exceed the collisions, and methods that all reach that limit may still differ on the barrier. Tunnelling, other conformers and a weakly bound molecule's free gliding are left out, so the spread isn't the whole error. These are single steps on an ideal face, and not rates of growth.", "celsius": [150, 250, 350, 450], "gas_pressure_Pa": 10, "log10_collisions_with_a_site_per_second": [5.3, 5.2, 5.2, 5.1], "the_whole_molecule": {"vibrations": "calculated", "entropy_of_adsorption_J_per_mol_K_at_250_C_and_1_bar": -126, "desorption": {"log10_prefactor_per_second_at_250_C": 15.6, "arrhenius_activation_energy_eV_at_250_C": {"r²SCAN+rVV10": 0.44, "rev-vdW-DF2": 0.34, "optB88-vdW": 0.3, "HSE06-D3(BJ)": 0.48}, "log10_rate_constant_per_second": {"r²SCAN+rVV10": [10.3, 11.3, 12.0, 12.5], "rev-vdW-DF2": [11.5, 12.3, 12.8, 13.2], "optB88-vdW": [12.0, 12.7, "at once", "at once"], "HSE06-D3(BJ)": [9.9, 11.0, 11.7, 12.2], "spread": [2.1, 1.7, null, null]}}, "log10_share_of_sites_taken_if_it_did_not_react": {"r²SCAN+rVV10": [-5.0, -6.1, -6.8, -7.3], "rev-vdW-DF2": [-6.2, -7.0, -7.6, -8.0], "optB88-vdW": [-6.7, -7.5, -8.0, -8.3], "HSE06-D3(BJ)": [-4.6, -5.7, -6.5, -7.1], "spread": [2.1, 1.8, 1.5, 1.2]}}, "reactions": [{"equation": "Ru(dmpd)* + H₂ → RuH* + Hdmpd", "note": "By r²SCAN+rVV10 at 150 °C its product mostly falls back, so its rate rests on the assumed further step, and would be higher if that is quicker.", "vibrations": "calculated", "over_its_transition_state_from_the_bound_molecule": {"log10_prefactor_per_second_at_250_C": 12.7, "arrhenius_activation_energy_eV_at_250_C": {"r²SCAN+rVV10": 0.34, "rev-vdW-DF2": 0.31, "optB88-vdW": 0.34, "HSE06-D3(BJ)": 0.38}, "log10_rate_constant_per_second": {"r²SCAN+rVV10": [8.7, 9.5, 10.0, 10.4], "rev-vdW-DF2": [9.0, 9.7, 10.2, 10.6], "optB88-vdW": [8.7, 9.5, 10.0, 10.4], "HSE06-D3(BJ)": [8.2, 9.1, 9.7, 10.1], "spread": [0.8, 0.6, 0.5, 0.5]}}, "log10_reverse_rate_constant_per_second": {"r²SCAN+rVV10": [11.6, 11.9, 12.1, 12.3], "rev-vdW-DF2": [11.7, 12.0, 12.2, 12.3], "optB88-vdW": [11.5, 11.8, 12.1, 12.2], "HSE06-D3(BJ)": [11.2, 11.6, 11.8, 12.0], "spread": [0.5, 0.4, 0.4, 0.3]}, "desorption_of_its_by_product": {"log10_prefactor_per_second_at_250_C": 20.0, "arrhenius_activation_energy_eV_at_250_C": {"r²SCAN+rVV10": 3.77, "rev-vdW-DF2": 3.59, "optB88-vdW": 3.55, "HSE06-D3(BJ)": 3.53}, "log10_rate_constant_per_second": {"r²SCAN+rVV10": [-24.9, -16.3, -10.5, -6.3], "rev-vdW-DF2": [-22.8, -14.6, -9.1, -5.1], "optB88-vdW": [-22.3, -14.2, -8.7, -4.8], "HSE06-D3(BJ)": [-22.1, -14.0, -8.6, -4.7], "spread": [2.8, 2.3, 1.9, 1.6]}}, "log10_rate_of_first_reaching_its_product_per_site_per_second": {"r²SCAN+rVV10": [3.7, 3.4, 3.2, 3.1], "rev-vdW-DF2": [2.8, 2.7, 2.6, 2.5], "optB88-vdW": [2.0, 2.0, 2.1, 2.1], "HSE06-D3(BJ)": [3.6, 3.3, 3.1, 3.0], "spread": [1.7, 1.4, 1.1, 1.0]}, "log10_rate_per_site_per_second_if_it_were_the_only_reaction": {"r²SCAN+rVV10": [-7.9, -8.5, -8.9, -9.2], "rev-vdW-DF2": [-8.9, -9.3, -9.6, -9.8], "optB88-vdW": [-9.5, -9.8, -10.0, -10.2], "HSE06-D3(BJ)": [-7.6, -8.2, -8.7, -9.0], "spread": [1.9, 1.6, 1.3, 1.2]}}, {"equation": "Ru(dmpd)* + H₂ → RuH(dmpd)* + H*, with that H on an atom that held the fragment", "note": "By r²SCAN+rVV10 at 150 °C its product mostly falls back, so its rate rests on the assumed further step, and would be higher if that is quicker.", "vibrations": "calculated", "over_its_transition_state_from_the_bound_molecule": {"log10_prefactor_per_second_at_250_C": 13.1, "log10_rate_constant_per_second": {"r²SCAN+rVV10": [-4.9, -1.5, 0.8, 2.5], "rev-vdW-DF2": [-3.8, -0.6, 1.6, 3.2], "optB88-vdW": [-4.1, -0.8, 1.4, 3.0], "HSE06-D3(BJ)": [-6.4, -2.7, -0.2, 1.7], "spread": [2.6, 2.1, 1.8, 1.5]}}, "log10_rate_per_site_per_second_if_it_were_the_only_reaction": {"r²SCAN+rVV10": [-17.2, -15.9, -15.1, -14.4], "rev-vdW-DF2": [-18.8, -17.3, -16.2, -15.4], "optB88-vdW": [-19.0, -17.4, -16.3, -15.5], "HSE06-D3(BJ)": [-18.1, -16.7, -15.7, -15.0], "spread": [1.8, 1.5, 1.2, 1.1]}}]}, "notes_on_the_results": {"doubts": ["D3's coefficients for W switch near these structures, by a step of about 0.12 eV for each such atom, so HSE06-D3(BJ)'s values are less sure."]}, "run_times": ["r²SCAN+rVV10 relaxation, with the learned potential PET-MAD choosing the steps, 13 runs (106 to 125 atoms): 56 to 1,733 s each on 16 vCPUs (AMD EPYC, Intel Xeon).", "r²SCAN+rVV10 single point, with a search for lower electronic states, 20 runs (106 to 125 atoms): 131 to 1,680 s each on 16 vCPUs (AMD EPYC, Intel Xeon).", "r²SCAN+rVV10 relaxation of a molecule in the DFT code, with the learned potential PET-MAD choosing the steps, 2 runs (2 to 19 atoms): 13 to 40 s each on 8 vCPUs (AMD EPYC, Intel Xeon).", "r²SCAN+rVV10 single point of a molecule in the DFT code, with a search for lower electronic states, 4 runs (2 to 19 atoms): 18 to 157 s each on 8 vCPUs (AMD EPYC, Intel Xeon).", "search for the step's paths with the learned potential PET-MAD and D3(BJ), 2 runs (125 atoms): 1,292 to 4,825 s each on 16 vCPUs (Intel Xeon).", "first guesses at the step's saddles with the learned potential PET-MAD and D3(BJ), 2 runs (125 atoms): 338 to 343 s each on 16 vCPUs (Intel Xeon).", "searches for saddles and their ends with a learned potential, and not DFT, 6 runs (125 atoms): 17 to 617 s each on one shared H100.", "turning groups about their bonds, with no energies, 2 runs: 2 to 3 s each on 4 vCPUs (Intel Xeon).", "checks of the proposed structures with the learned potential PET-MAD and D3(BJ), 2 runs (125 atoms): 857 to 980 s each on 8 vCPUs (AMD EPYC).", "r²SCAN+rVV10 search for saddles and their ends in the DFT code, with the learned potential PET-MAD choosing the steps, 2 runs (125 atoms): 944 to 1,532 s each on 32 vCPUs (AMD EPYC, Intel Xeon).", "anneals by molecular dynamics, and relaxations with a learned potential, and not DFT, 2 runs (106 to 125 atoms): 61 to 65 s each on one shared H100.", "rev-vdW-DF2 single point, with a search for lower electronic states, 3 runs (106 to 125 atoms): 77 to 239 s each on 16 vCPUs (AMD EPYC, Intel Xeon).", "optB88-vdW single point, with a search for lower electronic states, 3 runs (106 to 125 atoms): 57 to 129 s each on 16 vCPUs (AMD EPYC).", "HSE06-D3(BJ) single point, with a search for lower electronic states, 3 runs (106 to 125 atoms): 391 to 680 s each on 16 vCPUs (AMD EPYC).", "rev-vdW-DF2 single point of a molecule in the DFT code, with a search for lower electronic states, 2 runs (2 to 19 atoms): 10 to 47 s each on 8 vCPUs (AMD EPYC).", "optB88-vdW single point of a molecule in the DFT code, with a search for lower electronic states, 2 runs (2 to 19 atoms): 10 to 47 s each on 8 vCPUs (AMD EPYC).", "HSE06-D3(BJ) single point of a molecule in the DFT code, with a search for lower electronic states (2 atoms): 9 s on 8 vCPUs (AMD EPYC).", "rev-vdW-DF2 single points on 3 structures in the DFT code, with a search for lower electronic states (125 atoms): 292 s on 16 vCPUs (AMD EPYC).", "optB88-vdW single points on 3 structures in the DFT code, with a search for lower electronic states (125 atoms): 871 s on 16 vCPUs (Intel Xeon).", "HSE06-D3(BJ) single points on 3 structures in the DFT code, with a search for lower electronic states (125 atoms): 3,025 s on 16 vCPUs (Intel Xeon).", "r²SCAN+rVV10 single points on 3 structures in the DFT code, with a search for lower electronic states (125 atoms): 4,895 s on 16 vCPUs (Intel Xeon).", "HSE06-D3(BJ) single point of a molecule in the DFT code, with a search for lower electronic states (19 atoms): 31 s on 16 vCPUs (AMD EPYC).", "rev-vdW-DF2 single points on 4 structures in the DFT code, with a search for lower electronic states (125 atoms): 372 s on 16 vCPUs (AMD EPYC).", "optB88-vdW single points on 4 structures in the DFT code, with a search for lower electronic states (125 atoms): 765 s on 16 vCPUs (AMD EPYC).", "HSE06-D3(BJ) single points on 4 structures in the DFT code, with a search for lower electronic states (125 atoms): 9,607 s on 16 vCPUs (Intel Xeon).", "r²SCAN+rVV10 single points on 4 structures in the DFT code, with a search for lower electronic states (125 atoms): 11,149 s on 16 vCPUs (Intel Xeon).", "r²SCAN+rVV10 force constants by finite differences in the DFT code, 12 runs (106 to 125 atoms): 198 to 2,092 s each on 16 vCPUs (AMD EPYC, Intel Xeon).", "r²SCAN+rVV10 force constants by finite differences in the DFT code, 2 runs (2 to 19 atoms): 25 to 2,417 s each on 8 vCPUs (AMD EPYC, Intel Xeon)."]}